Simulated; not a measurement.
{"title": "Si₂H₆(g) + H* → SiH₃* + SiH₄(g), at a surface Ge atom next to Si on H-covered Si(001)-2×1", "sort": "exchange with a surface group", "process": "epitaxy on Si from the vapour, or its doping, pretreatment or contamination", "equation": "Si₂H₆(g) + H* → SiH₃* + SiH₄(g)", "surface": "H-covered Si(001)-2×1: rows of dimers, eight to a cell. Each dangling bond bears H. The site is the two atoms of one dimer (Ge and Si), which each bear H. The step takes place at the first of those two atoms. In the equation, * marks a group on the surface.", "molecules": ["disilane"], "series": [{"series": "exchange with a surface group, as the reaction changes (crystal: Si; face: (001)-2×1; cover of the other sites: H; at a surface Ge atom next to Si)", "what_changes": "the reaction", "here": "Si₂H₆(g) + H* → SiH₃* + SiH₄(g)"}, {"series": "exchange with a surface group, as the site's atoms change (reaction: Si₂H₆(g) + H* → SiH₃* + SiH₄(g); crystal: Si; face: (001)-2×1; cover of the other sites: H)", "what_changes": "the site's atoms", "here": "at a surface Ge atom next to Si"}], "method": {"slab": "The slab has 7 atomic layers, and was built at the bulk's r²SCAN+rVV10 lattice constants. Its lowest two layers are held, as is the underside's ending of H. The top's reconstruction and cover were chosen, and weren't tested against others. For this record DFT relaxed all but the 64 held atoms of the slab's 160 (GeSi₁₁₁H₄₈), in a periodic cell of 15.37 by 15.37 Å at 90° (2.36 nm²) that is 27.5 Å high.", "dft": "Plane-wave PAW DFT in our DFT code, with a cutoff of 510 eV (around which the plane waves fade out), the single k-point (0.25, 0.25), Gaussian smearing of 0.02 eV and a dipole correction. Each gas is one molecule in a box, at the same cutoff. Structures were converged on r²SCAN+rVV10's own forces, to 0.03 eV/Å unless a doubt says otherwise, by our optimiser, in which a learned potential only chooses the next point. Each energy is then a single point with a search for lower electronic states, magnetic ones included. The values in HSE06-D3(BJ), rev-vdW-DF2, RPBE and ωB97M-V are such single points on r²SCAN+rVV10's structures, and not those methods' own minima or saddles. RPBE has no dispersion term, so can put a state that dispersion binds, as it does a large adsorbed molecule, far too high.", "search": "Paths were searched with the potential PET-MAD (PET-MAD-S 1.6, learned from r²SCAN without spin), with D3(BJ) added. From 2 choices of reacting atoms it relaxed 112 poses with the bonds half made, tried to climb from 22 of them to saddles, and drove the bonds from 10 other starts, and found 13 paths, repeats included. The choices were of these sorts: the two bonds swap partners; the molecule's Si atom gives one of its own H atoms to the leaving group, and takes the surface's. 5 of the lowest paths were then tried in DFT. The record gives one that runs downhill from the gas if there is one, and otherwise the lowest, preferring those without side reactions. Each saddle has a negative curvature in DFT, and was followed down on both sides. A lower path, or another reaction altogether, may exist. Any barrier between the gas and the path's start wasn't searched for in DFT.", "clusters": "A value “on a cluster” is the slab's in ωB97M-V, plus the named method's less ωB97M-V's on H16GeSi5, which is cut from each structure around the reacting atoms, with H on its 8 cut bonds. A gas is its own cluster. Those runs are our DFT code's, all-electron and scalar-relativistic, with the functionals in x2c-TZVPPall with added diffuse functions, and with no counterpoise correction. CCSD(T) is on restricted Hartree–Fock orbitals, with a frozen core and frozen natural orbitals, in x2c-TZVPPall, and MP2 adds the step to x2c-QZVPPall with diffuse functions, without extrapolating. Whatever the cluster leaves out, such as most of a molecule's binding by dispersion, stays the hybrid's. As a test of the cut, the change from r²SCAN+rVV10 to ωB97M-V in the barrier differs by 0.09 eV between cluster and slab, or 5% of that value.", "zero_point_terms": "They are harmonic, from the vibrations of 14 atoms at and around the reacting bonds, with all the others held. Each is for r²SCAN+rVV10's own states, and needn't suit a method whose value is between others.", "warnings": "The optimiser's points go through the program's interface for dynamics, which can warn of a trajectory's energy whenever the search jumps to an unrelated structure. A real change of electronic state at a given structure shows against its single point, and is then listed as a doubt."}, "known_errors": ["This sort of step hasn't been checked against measurements. Where 17 of our saddles' energies from the gas were set against experiments, mostly for small molecules on silicon and metals, r²SCAN+rVV10 was off by 0.38 eV on average (70% of their mean size), and too low in 16. On the same structures the error was 0.30 eV (55%) in rev-vdW-DF2, 0.28 eV (51%) in RPBE.", "In 94 random steps of this kind, a second search with two to four times the tries found a path more than 0.1 eV lower, or one with no barrier, in 6, where barriers averaged 1.0 eV. Six slower ones hadn't ended, and neither search can find a mechanism that wasn't among its routes.", "On our structures, mostly of non-metals, VASP's single points repeated 133 of r²SCAN+rVV10's barriers to 0.008 eV on average (1% of their mean size), and 159 reaction energies to 0.012 eV (1%). A finer k-mesh moved such values by under 0.01 eV on average (under 1%), and by 0.17 eV at most.", "Energies are electronic ones, extrapolated to no smearing, with no zero-point, thermal or entropy terms and no spin–orbit coupling. They hold for this slab and coverage, and the slab's size wasn't varied for this case."], "doubts": ["Some of these results are doubtful; see the notes after them."], "reacting_bonds": {"site_and_mechanism": "the molecule's Si atom gives one of its own H atoms to the leaving group, and takes the surface's", "bonds_to_form": ["Si161–Ge11", "Si161–H159", "H166–Si162"], "bonds_to_break": ["Si161–Si162", "Si161–H166", "Ge11–H159"]}, "outcome": "One saddle was found on the path.", "values": [{"quantity": "barrier", "definition": "The energy of the saddle less that of the adsorbed complex. The path itself starts 0.06 eV above the latter, and no barrier between those two was calculated.", "eV": {"r²SCAN+rVV10": 1.89, "CCSD(T) on a cluster": 2.09, "HSE06-D3(BJ)": 1.95, "rev-vdW-DF2": 1.77, "RPBE": 1.46, "ωB97M-V": 1.98}, "agreement": "The slab's 4 methods with dispersion span 0.21 eV, or 11% of r²SCAN+rVV10's value.", "zero_point_term_to_add_eV": {"r²SCAN+rVV10": -0.06}}, {"quantity": "saddle's energy from the gas", "definition": "The energy of the saddle less that of the reactants apart. It's negative where the saddle lies below the gas's level.", "eV": {"r²SCAN+rVV10": 1.55, "CCSD(T) on a cluster": 1.6, "HSE06-D3(BJ)": 1.42, "rev-vdW-DF2": 1.41, "RPBE": 1.85, "ωB97M-V": 1.48}, "agreement": "The slab's 4 methods with dispersion agree on the sign, and span 0.14 eV, or 9% of r²SCAN+rVV10's value. RPBE, without dispersion, has the same sign as r²SCAN+rVV10.", "zero_point_term_to_add_eV": {"r²SCAN+rVV10": -0.02}}, {"quantity": "reverse barrier", "definition": "The energy of the saddle less that of intermediate 2. In RPBE, another of the path's saddles or minima gives a larger value, which is the one given.", "eV": {"r²SCAN+rVV10": 2.17, "CCSD(T) on a cluster": 2.37, "HSE06-D3(BJ)": 2.24, "rev-vdW-DF2": 2.07, "RPBE": 1.9, "ωB97M-V": 2.24}, "agreement": "The slab's 4 methods with dispersion span 0.17 eV, or 8% of r²SCAN+rVV10's value.", "zero_point_term_to_add_eV": {"r²SCAN+rVV10": -0.05}}, {"quantity": "largest rise", "definition": "Each method's own largest rise from one state to a later one, between the reactants and the products, among the states that it calculated. In r²SCAN+rVV10 it's from the adsorbed complex to the saddle.", "eV": {"r²SCAN+rVV10": 1.89, "CCSD(T) on a cluster": 2.09, "HSE06-D3(BJ)": 1.95, "rev-vdW-DF2": 1.77, "RPBE": 1.85, "ωB97M-V": 1.98}, "agreement": "The slab's 4 methods with dispersion span 0.21 eV, or 11% of r²SCAN+rVV10's value.", "zero_point_term_to_add_eV": {"r²SCAN+rVV10": -0.06}}, {"quantity": "adsorption energy", "definition": "The energy of the adsorbed complex less that of the reactants apart. It's negative where the gas binds, before it reacts. Only places near the reacting sites were searched.", "eV": {"r²SCAN+rVV10": -0.34, "CCSD(T) on a cluster": -0.49, "HSE06-D3(BJ)": -0.53, "rev-vdW-DF2": -0.35, "RPBE": 0.39, "ωB97M-V": -0.49}, "agreement": "The slab's 4 methods with dispersion agree on the sign, and span 0.19 eV, or 56% of r²SCAN+rVV10's value. RPBE, without dispersion, has the opposite sign to r²SCAN+rVV10.", "zero_point_term_to_add_eV": {"r²SCAN+rVV10": 0.04}}, {"quantity": "reaction energy", "definition": "The energy of the products apart less that of the reactants apart. It's negative where the step releases energy. The surface after was relaxed from this path's end, and may not be in its lowest form.", "eV": {"r²SCAN+rVV10": -0.41, "CCSD(T) on a cluster": -0.48, "HSE06-D3(BJ)": -0.5, "rev-vdW-DF2": -0.44, "RPBE": -0.22, "ωB97M-V": -0.48}, "agreement": "The slab's 4 methods with dispersion agree on the sign, and span 0.09 eV, or 22% of r²SCAN+rVV10's value. RPBE, without dispersion, has the same sign as r²SCAN+rVV10.", "zero_point_term_to_add_eV": {"r²SCAN+rVV10": 0.0}}, {"quantity": "reaction energy before anything leaves", "definition": "The energy of the path's end less that of the reactants apart.", "eV": {"r²SCAN+rVV10": -0.58, "CCSD(T) on a cluster": -0.69, "HSE06-D3(BJ)": -0.73, "rev-vdW-DF2": -0.6, "RPBE": -0.04, "ωB97M-V": -0.7}, "agreement": "The slab's 4 methods with dispersion agree on the sign, and span 0.15 eV, or 26% of r²SCAN+rVV10's value. RPBE, without dispersion, has the same sign as r²SCAN+rVV10.", "zero_point_term_to_add_eV": {"r²SCAN+rVV10": 0.04}}, {"quantity": "desorption energy of what leaves", "definition": "The energy of the products apart less that of the path's end. It includes the surface's relaxation afterwards, and no barrier to it was searched for.", "eV": {"r²SCAN+rVV10": 0.16, "CCSD(T) on a cluster": 0.21, "HSE06-D3(BJ)": 0.23, "rev-vdW-DF2": 0.15, "RPBE": -0.18, "ωB97M-V": 0.23}, "agreement": "The slab's 4 methods with dispersion agree on the sign, and span 0.08 eV, or 50% of r²SCAN+rVV10's value. RPBE, without dispersion, has the opposite sign to r²SCAN+rVV10.", "zero_point_term_to_add_eV": {"r²SCAN+rVV10": -0.04}}], "rate_constants": {"about": "log₁₀ of rates in s⁻¹ over one saddle at one site, by harmonic transition-state theory. Each takes its method's energies, and r²SCAN+rVV10's quantum vibrations of the atoms that the zero-point terms cover, with those under 50 cm⁻¹ raised to that. The spread is that of the methods with dispersion. It isn't the whole error, since tunnelling, other paths, anharmonic motion and the other atoms' entropy are left out. None is given where a barrier is too low for the theory, or from a molecule that the method binds by under 3kT. They haven't been checked against measurements, and aren't rates of growth or etching.", "tables": [{"of": "From the gas over the saddle. It's for a free site and an ideal gas at 1 Torr, and holds while adsorbed molecules mostly desorb again. None is given where they would mostly fill the site.", "rates": [{"celsius": 400, "log10_per_second": {"r²SCAN+rVV10": -9.0, "CCSD(T) on a cluster": -9.4, "HSE06-D3(BJ)": -8.1, "rev-vdW-DF2": -8.0, "RPBE": -11.3, "ωB97M-V": -8.5}, "spread_in_decades": 1.4}, {"celsius": 600, "log10_per_second": {"r²SCAN+rVV10": -6.2, "CCSD(T) on a cluster": -6.5, "HSE06-D3(BJ)": -5.5, "rev-vdW-DF2": -5.4, "RPBE": -7.9, "ωB97M-V": -5.8}, "spread_in_decades": 1.1}, {"celsius": 800, "log10_per_second": {"r²SCAN+rVV10": -4.4, "CCSD(T) on a cluster": -4.6, "HSE06-D3(BJ)": -3.8, "rev-vdW-DF2": -3.7, "RPBE": -5.8, "ωB97M-V": -4.1}, "spread_in_decades": 0.9}, {"celsius": 1000, "log10_per_second": {"r²SCAN+rVV10": -3.1, "CCSD(T) on a cluster": -3.3, "HSE06-D3(BJ)": -2.6, "rev-vdW-DF2": -2.6, "RPBE": -4.3, "ωB97M-V": -2.9}, "spread_in_decades": 0.7}]}, {"of": "From the adsorbed complex over the saddle. The molecule can desorb instead, so this doesn't rank gases by how readily they react.", "rates": [{"celsius": 400, "log10_per_second": {"r²SCAN+rVV10": -0.7, "CCSD(T) on a cluster": -2.2, "HSE06-D3(BJ)": -1.1, "rev-vdW-DF2": 0.3, "RPBE": null, "ωB97M-V": -1.3}, "spread_in_decades": 2.5}, {"celsius": 600, "log10_per_second": {"r²SCAN+rVV10": 2.5, "CCSD(T) on a cluster": 1.4, "HSE06-D3(BJ)": 2.1, "rev-vdW-DF2": 3.2, "RPBE": null, "ωB97M-V": 2.0}, "spread_in_decades": 1.8}, {"celsius": 800, "log10_per_second": {"r²SCAN+rVV10": 4.5, "CCSD(T) on a cluster": 3.6, "HSE06-D3(BJ)": 4.2, "rev-vdW-DF2": 5.1, "RPBE": null, "ωB97M-V": 4.1}, "spread_in_decades": 1.5}, {"celsius": 1000, "log10_per_second": {"r²SCAN+rVV10": null, "CCSD(T) on a cluster": 5.1, "HSE06-D3(BJ)": 5.6, "rev-vdW-DF2": null, "RPBE": null, "ωB97M-V": 5.5}}]}, {"of": "Backwards from intermediate 2 over the saddle. The molecule can desorb instead, so this doesn't rank gases by how readily they react.", "rates": [{"celsius": 400, "log10_per_second": {"r²SCAN+rVV10": null, "CCSD(T) on a cluster": -5.4, "HSE06-D3(BJ)": -4.4, "rev-vdW-DF2": null, "RPBE": null, "ωB97M-V": -4.5}}, {"celsius": 600, "log10_per_second": {"r²SCAN+rVV10": null, "CCSD(T) on a cluster": -1.5, "HSE06-D3(BJ)": -0.7, "rev-vdW-DF2": null, "RPBE": null, "ωB97M-V": -0.8}}]}]}, "notes": ["Where two minima follow each other on the path, the saddle between them wasn't located. They can differ in conformation or in bonding."], "states": {"about": "All of these are r²SCAN+rVV10's, unless a key names another method. An atom's number is its place in the cell, and a bonded neighbour is any atom within about 1.3 times the sum of the covalent radii, which at a saddle can be a mere contact. Energies count from the surface before the step, with any arriving gas far away. An imaginary wavenumber is from DFT's curvature along a direction that the optimiser's model gave, so its size is a lower limit. Stiff vibrations are the harmonic ones above 1300 cm⁻¹, of the atoms around the reacting bonds alone. Bader's charges are left out where their basins were doubtful, and on a slab with covalent bonds between like atoms, where their signs can mislead. Löwdin's are on another scale, and are too positive by the electrons that their orbitals miss, as their mean shows. A slab's gap and edges are those of the whole thin slab at its k-points, surface states and underside included, so they aren't the material's own. Those points omit Γ, so they can overstate even the slab's gap, and serve only to compare states. Where a molecule has no bound empty level, its LUMO is a state of its box. The dipole is the whole cell's, and is positive where its positive end is on top.", "in_order": [{"state": "the surface before the step", "is": "a minimum", "lengths_Å": {"Ge11–H159": 1.54}, "stiff_vibrations_per_cm": [2064, 2160], "bonded_neighbours_Å": {"Ge11": "H159 1.54, Si23 2.39, Si27 2.39, Si12 2.45", "H159": "Ge11 1.54"}, "loewdin_charges_e": {"Ge11": 0.03, "H159": -0.01, "mean of all atoms": 0.04}, "gap_eV": {"r²SCAN+rVV10": 1.98, "HSE06-D3(BJ)": 2.44}, "band_edges_from_the_vacuum_eV": {"r²SCAN+rVV10": {"highest_filled": -5.37, "lowest_empty": -3.39}, "HSE06-D3(BJ)": {"highest_filled": -5.62, "lowest_empty": -3.18}}, "dipole_e_Å": 0.21}, {"state": "the arriving gas", "is": "a molecule of Si₂H₆", "lengths_Å": {"H166–Si162": 3.17, "Si161–Si162": 2.34, "Si161–H166": 1.48}, "stiff_vibrations_per_cm": [2209, 2214, 2215, 2216, 2224, 2225], "bonded_neighbours_Å": {"Si161": "H166 1.48, H167 1.48, H168 1.48, Si162 2.34", "Si162": "H165 1.48, H164 1.48, H163 1.48, Si161 2.34", "H166": "Si161 1.48"}, "loewdin_charges_e": {"Si161": 0.4, "Si162": 0.4, "H166": -0.07, "mean of all atoms": 0.05}, "homo_lumo_gap_eV": {"r²SCAN+rVV10": 7.19, "HSE06-D3(BJ)": 7.45}}, {"state": "the adsorbed complex", "is": "a minimum off the path, the lowest that was found with the gas whole, which may lie at another site", "energy_eV": -0.34, "lengths_Å": {"H166–Si162": 3.19, "Si161–Si162": 2.35, "Si161–H166": 1.49, "Si161–H151": 2.81, "Si161–H150": 2.82}, "stiff_vibrations_per_cm": [2068, 2160, 2184, 2193, 2202, 2207, 2210, 2215], "bonded_neighbours_Å": {"H150": "Si6 1.49", "H151": "Si7 1.49", "Si161": "H168 1.49, H167 1.49, H166 1.49, Si162 2.35", "Si162": "H163 1.49, H165 1.49, H164 1.49, Si161 2.35", "H166": "Si161 1.49"}, "loewdin_charges_e": {"H150": -0.07, "H151": -0.07, "Si161": 0.37, "Si162": 0.37, "H166": -0.1, "mean of all atoms": 0.04}, "gap_eV": {"r²SCAN+rVV10": 1.98, "HSE06-D3(BJ)": 2.43}, "dipole_e_Å": 0.19}, {"state": "the path's start", "is": "a minimum", "energy_eV": -0.28, "lengths_Å": {"Si161–Ge11": 4.85, "Si161–H159": 4.28, "H166–Si162": 3.19, "Si161–Si162": 2.34, "Si161–H166": 1.48, "Ge11–H159": 1.54}}, {"state": "intermediate 1", "is": "a minimum", "energy_eV": 1.39, "lengths_Å": {"Si161–Ge11": 4.81, "Si161–H159": 3.8, "H166–Si162": 2.05, "Si161–Si162": 2.46, "Si161–H166": 1.53, "Ge11–H159": 1.54}}, {"state": "the saddle", "is": "a saddle", "energy_eV": 1.55, "lengths_Å": {"Si161–Ge11": 3.53, "Si161–H159": 2.23, "H166–Si162": 1.63, "Si161–Si162": 2.74, "Si161–H166": 1.65, "Ge11–H159": 1.56}, "angles_deg": {"Si162–Si161–Ge11": 128, "H166–Si161–Ge11": 160, "H159–Ge11–Si161": 26, "Si162–Si161–H159": 144, "H166–Si161–H159": 177, "Ge11–H159–Si161": 136, "Si161–Si162–H166": 34, "Si161–H166–Si162": 113}, "imaginary_wavenumber_per_cm": 118, "bonded_neighbours_Å": {"Ge11": "H159 1.56, Si27 2.39, Si23 2.39, Si12 2.44", "H159": "Ge11 1.56", "Si161": "H168 1.52, H167 1.52, H166 1.65, Si162 2.74", "Si162": "H163 1.48, H164 1.48, H165 1.48, H166 1.63, Si161 2.74", "H166": "Si162 1.63, Si161 1.65"}, "loewdin_charges_e": {"Ge11": 0.06, "H159": -0.04, "Si161": 0.11, "Si162": 0.66, "H166": -0.05, "mean of all atoms": 0.04}, "gap_eV": {"r²SCAN+rVV10": 1.98, "HSE06-D3(BJ)": 2.43}, "dipole_e_Å": 0.22}, {"state": "intermediate 2", "is": "a minimum", "energy_eV": -0.61, "lengths_Å": {"Si161–Ge11": 2.37, "Si161–H159": 1.48, "H166–Si162": 1.48, "Si161–Si162": 5.47, "Si161–H166": 4.13, "Ge11–H159": 3.2}, "stiff_vibrations_per_cm": [2153, 2203, 2212, 2216, 2217, 2230, 2236, 2240], "bonded_neighbours_Å": {"Ge11": "Si161 2.37, Si23 2.40, Si27 2.40, Si12 2.45", "H159": "Si161 1.48", "Si161": "H159 1.48, H167 1.49, H168 1.49, Ge11 2.37", "Si162": "H166 1.48, H165 1.48, H164 1.48, H163 1.49", "H166": "Si162 1.48"}, "loewdin_charges_e": {"Ge11": -0.1, "H159": -0.06, "Si161": 0.44, "Si162": 0.53, "H166": -0.08, "mean of all atoms": 0.04}, "gap_eV": {"r²SCAN+rVV10": 1.98, "HSE06-D3(BJ)": 2.44}, "dipole_e_Å": 0.22}, {"state": "the path's end", "is": "a minimum", "energy_eV": -0.58, "lengths_Å": {"Si161–Ge11": 2.38, "Si161–H159": 1.48, "H166–Si162": 1.48, "Si161–Si162": 4.06, "Si161–H166": 3.84, "Ge11–H159": 3.21}, "stiff_vibrations_per_cm": [2159, 2197, 2210, 2218, 2219, 2234, 2240, 2243], "bonded_neighbours_Å": {"Ge11": "Si161 2.38, Si27 2.40, Si23 2.40, Si12 2.45", "H159": "Si161 1.48", "Si161": "H159 1.48, H167 1.49, H168 1.49, Ge11 2.38", "Si162": "H165 1.48, H163 1.48, H166 1.48, H164 1.48", "H166": "Si162 1.48"}, "loewdin_charges_e": {"Ge11": -0.11, "H159": -0.06, "Si161": 0.43, "Si162": 0.55, "H166": -0.07, "mean of all atoms": 0.04}, "gap_eV": {"r²SCAN+rVV10": 1.98, "HSE06-D3(BJ)": 2.43}, "dipole_e_Å": 0.24}, {"state": "the surface after the step", "is": "a minimum", "lengths_Å": {"Si161–Ge11": 2.37, "Si161–H159": 1.49, "Ge11–H159": 3.19}, "stiff_vibrations_per_cm": [2152, 2203, 2216, 2220], "bonded_neighbours_Å": {"Ge11": "Si161 2.37, Si27 2.40, Si23 2.40, Si12 2.45", "H159": "Si161 1.49", "Si161": "H167 1.48, H159 1.49, H168 1.49, Ge11 2.37"}, "loewdin_charges_e": {"Ge11": -0.1, "H159": -0.07, "Si161": 0.44, "mean of all atoms": 0.04}, "gap_eV": {"r²SCAN+rVV10": 1.98, "HSE06-D3(BJ)": 2.44}, "band_edges_from_the_vacuum_eV": {"r²SCAN+rVV10": {"highest_filled": -5.36, "lowest_empty": -3.38}, "HSE06-D3(BJ)": {"highest_filled": -5.61, "lowest_empty": -3.18}}, "dipole_e_Å": 0.22}, {"state": "the leaving gas", "is": "a molecule of SiH₄", "lengths_Å": {"H166–Si162": 1.48}, "stiff_vibrations_per_cm": [2237, 2242, 2243, 2243], "bonded_neighbours_Å": {"Si162": "H164 1.48, H166 1.48, H163 1.48, H165 1.48", "H166": "Si162 1.48"}, "loewdin_charges_e": {"Si162": 0.56, "H166": -0.08, "mean of all atoms": 0.05}, "homo_lumo_gap_eV": {"r²SCAN+rVV10": 8.81, "HSE06-D3(BJ)": 9.02}}]}, "structures": {"about": "Positions in Å of the reacting groups and the atoms that hold them, with the vacuum along +z. The slab is periodic in its plane, so two bonded atoms may be printed a cell apart. The minima and saddles are r²SCAN+rVV10's.", "the path's start": "Ge11 8.40 7.69 15.03; Si12 10.84 7.70 14.99; Si23 7.79 5.75 13.77; Si27 7.79 9.63 13.76; H159 7.85 7.70 16.46; Si161 11.08 6.01 18.71; Si162 13.19 5.40 17.89; H163 13.39 3.94 18.04; H164 13.35 5.75 16.45; H165 14.26 6.10 18.65; H166 11.04 7.46 19.03; H167 10.01 5.71 17.73; H168 10.81 5.25 19.95", "the saddle": "Ge11 8.41 7.69 15.00; Si12 10.86 7.69 14.99; Si23 7.79 5.74 13.76; Si27 7.79 9.64 13.76; H159 7.90 7.72 16.48; Si161 8.45 6.72 18.39; Si162 9.46 4.43 19.48; H163 9.08 3.50 18.39; H164 10.92 4.64 19.54; H165 8.98 3.87 20.77; H166 8.87 5.92 19.77; H167 9.57 6.00 17.65; H168 7.40 5.68 18.07", "the path's end": "Ge11 8.38 7.70 15.05; Si12 10.84 7.70 15.00; Si23 7.79 5.75 13.77; Si27 7.80 9.63 13.75; H159 8.34 8.50 18.16; Si161 7.39 7.86 17.20; Si162 10.17 5.30 18.70; H163 9.73 3.89 18.81; H164 9.70 5.86 17.40; H165 11.65 5.37 18.75; H166 9.60 6.10 19.81; H167 7.00 6.53 17.72; H168 6.18 8.71 17.09"}, "notes_on_the_results": {"doubts": ["Intermediate 1 lies 1.68 eV above the path's start. No path up to it was converged, so a higher saddle may lie there."]}, "run_times": ["relaxations with the learned potential PET-MAD and D3(BJ) (160 atoms): 20 s on 8 vCPUs (Intel Xeon).", "search for the step's paths with the learned potential PET-MAD and D3(BJ) (168 atoms): 4,648 s on 16 vCPUs (AMD EPYC).", "r²SCAN+rVV10 relaxation in our DFT code, with the learned potential PET-MAD choosing the steps, 5 runs (160 to 168 atoms): 52 to 127 s each on 16 vCPUs (AMD EPYC).", "r²SCAN+rVV10 single point in our DFT code, with a search for lower electronic states, 10 runs (160 to 168 atoms): 103 to 198 s each on 16 vCPUs (AMD EPYC, Intel Xeon).", "r²SCAN+rVV10 relaxation of a molecule in our DFT code, with the learned potential PET-MAD choosing the steps, 2 runs (5 to 8 atoms): 16 to 27 s each on 8 vCPUs (AMD EPYC).", "r²SCAN+rVV10 single point of a molecule in our DFT code, with a search for lower electronic states, 2 runs (5 to 8 atoms): 25 to 36 s each on 8 vCPUs (AMD EPYC, Intel Xeon).", "r²SCAN+rVV10 search for saddles and their ends in our DFT code, with the learned potential PET-MAD choosing the steps (168 atoms): 3,779 s on 16 vCPUs (AMD EPYC).", "rev-vdW-DF2 single point of a molecule in our DFT code, with a search for lower electronic states, 2 runs (5 to 8 atoms): 11 to 13 s each on 8 vCPUs (AMD EPYC).", "RPBE single point of a molecule in our DFT code, with a search for lower electronic states, 2 runs (5 to 8 atoms): 6 to 8 s each on 8 vCPUs (AMD EPYC).", "HSE06-D3(BJ) single point of a molecule in our DFT code, with a search for lower electronic states, 2 runs (5 to 8 atoms): 13 to 14 s each on 8 vCPUs (AMD EPYC).", "ωB97M-V single point of a molecule in our DFT code, with a search for lower electronic states, 2 runs (5 to 8 atoms): 54 to 64 s each on 8 vCPUs (AMD EPYC).", "rev-vdW-DF2 single point in our DFT code, with a search for lower electronic states (160 atoms): 94 s on 16 vCPUs (AMD EPYC).", "RPBE single point in our DFT code, with a search for lower electronic states (160 atoms): 91 s on 16 vCPUs (AMD EPYC).", "HSE06-D3(BJ) single point in our DFT code, with a search for lower electronic states (160 atoms): 21 s on one H200.", "ωB97M-V single point in our DFT code, with a search for lower electronic states (160 atoms): 73 s on one H200.", "rev-vdW-DF2 single points on 5 structures in our DFT code, with a search for lower electronic states (168 atoms): 490 s on 16 vCPUs (AMD EPYC).", "RPBE single points on 5 structures in our DFT code, with a search for lower electronic states (168 atoms): 335 s on 16 vCPUs (AMD EPYC).", "HSE06-D3(BJ) single points on 5 structures in our DFT code, with a search for lower electronic states (168 atoms): 101 s on one H200.", "ωB97M-V single points on 5 structures in our DFT code, with a search for lower electronic states (168 atoms): 351 s on one H200.", "r²SCAN+rVV10 force constants by finite differences in our DFT code, 6 runs (160 to 168 atoms): 641 to 1,460 s each on 16 vCPUs (AMD EPYC).", "r²SCAN+rVV10 force constants by finite differences in our DFT code, 2 runs (5 to 8 atoms): 80 to 85 s each on 8 vCPUs (AMD EPYC, Intel Xeon).", "single points of a molecule or a capped cluster in HSE06-D3(BJ), ωB97M-V, r²SCAN+rVV10, in a triple-zeta basis, in our DFT code, 8 runs (5 to 22 atoms): 5 to 24 s each on 8 vCPUs (AMD EPYC, Intel Xeon).", "CCSD(T) of a molecule or a capped cluster in a triple-zeta basis, with MP2 in a quadruple-zeta one, in our DFT code, 3 runs (5 to 14 atoms): 6 to 48 s each on 8 vCPUs (AMD EPYC).", "CCSD(T) of a molecule or a capped cluster in a triple-zeta basis, with MP2 in a quadruple-zeta one, in our DFT code, 5 runs (17 to 22 atoms): 47 to 137 s each on 16 vCPUs (AMD EPYC)."]}